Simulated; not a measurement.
{"formula": "Ta6Mo", "space_group": "R-3m", "property": "plasma frequency and Fermi velocity", "method": {"name": "r²SCAN", "program": "The DFT code and BoltzTraP2 26.3.1", "known_error": "In our tests on 28 metals, its plasma frequencies missed the measured ones by 13% in the median and were mostly too high, most of all in the magnets Fe and FeSn, at 1.7 and 2.6 times the measured."}, "notes": ["BoltzTraP2 interpolated the bands from 3598 irreducible k-points. The sums over the Fermi surface are at 300 K, without spin–orbit coupling. The plasma frequency is Drude's, unscreened. All electrons are taken to have one mean free path λ, which isn't calculated. Correlations that make electrons heavier are left out."], "values": {"plasma_frequency_eV": 6.42, "rms_fermi_velocity_1e5_m_per_s": 5.08, "resistivity_times_mean_free_path_1e-16_ohm_m2": 6.61, "lowest_plasma_frequency_eV": 6.25, "highest_plasma_frequency_eV": 6.51, "resistivity_times_mean_free_path_along_best_axis_1e-16_ohm_m2": 6.23, "resistivity_times_mean_free_path_along_worst_axis_1e-16_ohm_m2": 7.55}, "structure": {"cell": {"a": 4.656, "c": 19.739}, "sites": [["Ta", "6c", 0, 0, 0.1408], ["Ta", "6c", 0, 0, 0.2874], ["Ta", "6c", 0, 0, 0.4306], ["Mo", "3a", 0, 0, 0]], "relaxed_in": "r²SCAN", "starting_structure": "a calculated one from the Alexandria database"}, "ground_state": {"method": "r²SCAN", "program": "dft", "energy_above_hull_meV_per_atom": 29, "magnetic_order": "none"}, "notes_on_the_results": {"notes": ["The plasma frequency is 6.51 eV in the ab plane and 6.25 along c, with a root mean square of 6.42. On their own k-mesh, these sums have 1.08 states per eV and atom at the Fermi level.", "The resistivity times λ is 6.23 × 10⁻¹⁶ Ω m² in the ab plane and 7.55 along c, with a harmonic mean of 6.61.", "The remaining notes are on the crystal's structure and ground state.", "Another structure of this formula, one from Alexandria in space group C2/m, lies 20 meV per atom below the crystal."]}, "run_times": {"this_property": ["r²SCAN single point with band energies, 2 runs (7 atoms, 392 k-points): 11 s (bands at 80 k-points) and 35 s (bands at 168 k-points) on 4 vCPUs.", "r²SCAN single point with band energies, 8 runs (7 atoms, 392 k-points): from 8 s to 24 s (both of those: bands at 320 k-points) on 16 vCPUs, summing to 1.7 min.", "BoltzTraP2, band interpolation and Boltzmann transport, 4 runs (7 atoms): from 7 s (7 bands, 80 irreducible k-points) to 15 s (8 bands, 1,175 irreducible k-points) on 4 vCPUs (AMD EPYC), summing to 43 s.", "BoltzTraP2, band interpolation and Boltzmann transport (7 atoms, 8 bands, 3,598 irreducible k-points): 69 s on 32 vCPUs (AMD EPYC).", "Together these used 69 vCPU-minutes."]}}